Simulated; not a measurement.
{"material": "amorphous SiO₂/largely crystalline HfO₂ with an oxide layer of 50% Sc and 50% Tc", "family": "dipole layers between amorphous silica and largely crystalline hafnia", "design": {"dopant": "Sc", "codopant": "Tc", "share": 50}, "added_cations_1e14_per_cm2": {"Sc": 3.63, "Tc": 3.63}, "method": "Learned potentials made this structure. NEP89 quenched the two films, and PET-MAD relaxed them, and then, with every mass set to 25 u, melted the middle of the stack at 5000 K, held it at 3200 K for 4.5 ps, cooled it to 1400 K in 9 ps and then to 100 K, and relaxed it. r²SCAN at 500 eV (PAW, Γ point, dipole correction) then relaxed it for up to 12 steps, towards 0.12 eV/Å. Atoms tagged 0 stayed where the potentials put them, and those tagged 2 moved as one body. The undoped stacks' and crystalline oxides' values were calculated beforehand in the DFT code, with the same PAW files. A threshold shift is the vacuum step of a blank, which is the same stack with a layer of HfO₂, less this stack's. In trials with Tc alone, no chain of bonds joined the silica to the hafnia in 8 of 11 cells. The shift of such a cell is that of two separate faces with the oxide between them, and not of a bonded gate stack.", "check_against_measurements": "This method missed its check: for six elements, differences between mean shifts were 0.32 V off, where 0.25 was allowed and predicting no change gives 0.44. That supports a large change's direction, and not its size. The other quantities are unchecked. Measured with Sc alone, in other stacks: −0.05 V for a whole film of its oxide, with fixed charge taken out (Adachi et al., ECS Transactions 11(4), 157, 2007). No measured shift was compared for Tc.", "limits": "There is no silicon channel, gate metal or fixed charge, and the layer was put at the interface by hand. The potentials have no explicit long-range electrostatics. PET-MAD's energies favour large dipoles more than r²SCAN's do, so it probably exaggerates differences between layers. The slab's free faces can set its gap. The melt's height is fixed by an assumed volume for each oxide, which the added thickness mostly repeats.", "note": "This is one small glass. Its step scatters from glass to glass by 0.6 to 1.2 V, depending on the layer, so only the mean of many is a prediction. A state's shares are as the DFT code divides it among the atoms, and another division would give other shares.", "zero_of_the_shifts": "The blank only adds HfO₂ to HfO₂, which should shift nothing, yet its vacuum step lies 0.26 ± 0.05 V from that of the stack with no layer, for an unknown cause. So the zero of these shifts is unsure by about that much, and those from the blank were mostly more negative than the measured ones. This layer's mean shift is negative from the blank and positive from the stack with no layer, so the calculation doesn't show which way it moves a threshold.", "threshold_shift_of_all_cells_V": {"mean": -0.241, "standard_error": 0.084, "cells": 105, "mean_from_the_stack_with_no_layer": 0.039}, "r2SCAN": {"vacuum_step_hafnia_less_silica_eV": -2.088, "slab_gap_eV": 0.346, "highest_filled_state_shares": {"Si": 0.03, "O": 0.95, "Hf": 0.0, "Sc": 0.01, "Tc": 0.0}, "lowest_empty_state_shares": {"Si": 0.0, "O": 0.46, "Hf": 0.04, "Sc": 0.0, "Tc": 0.5}, "threshold_shift_V": 0.067, "largest_force_left_eV_per_angstrom": 0.52, "dopants": {"Sc": {"effective_coordination_number": 4.52, "oxygen_bond_angstrom": 2.033, "share_of_its_oxygens_on_Si": 0.24, "share_of_its_oxygens_on_Hf": 0.53}, "Tc": {"effective_coordination_number": 4.59, "oxygen_bond_angstrom": 1.786, "share_of_its_oxygens_on_Si": 0.15, "share_of_its_oxygens_on_Hf": 0.6}}, "Si_O_Si_bridges": 42, "oxygens_on_one_Si": 12, "O_O_bonds": 0}, "structure_from_the_learned_potentials": {"cell_angstrom": [10.5, 10.5, 30.0], "elements": "Si O O Si O O Si O O O O O O O O O O O Si Si O Si O O O O Si Si O O Si O O Si Si O Si O Si Si O O O O Si Si O O O O O O O Si Si O O O Si Si Si O O Si O O O Si O O O Si O Hf Hf O Hf O O O Hf O O Hf O O O O O O Hf Hf Hf O O O O Hf O Hf Hf O O Hf Hf O O Hf O Hf Hf O Hf O Hf O Hf O O O O O Hf O O Hf O O O Hf O O O O O O O O O O O Hf O Hf O O O Sc O O O Tc O O O O O O O Sc Tc O Sc O O Tc Sc O Tc O O O", "tags": "1101100101110010011011110110010001000101000001111001001000110110100010101112221221122122211212112222111212211222211211112211221211212112212211121111111111111111111111111111", "positions_angstrom": [[5.091, 9.334, 10.958], [3.454, 6.812, 9.501], [6.627, 9.704, 5.25], [2.081, 3.174, 12.299], [7.234, 6.176, 12.12], [6.718, 4.893, 7.444], [4.509, 2.993, 8.157], [5.911, 2.851, 8.924], [7.6, 8.615, 7.541], [3.376, 3.678, 13.091], [4.796, 5.417, 11.318], [6.476, 9.19, 10.09], [5.556, 5.339, 5.106], [1.045, 4.351, 5.767], [4.121, 9.972, 9.808], [8.348, 3.036, 8.107], [1.243, 9.675, 5.381], [7.186, 4.593, 10.151], [0.716, 6.446, 10.789], [0.204, 8.68, 6.157], [4.428, 7.956, 11.476], [9.313, 9.379, 13.111], [5.218, 10.092, 12.417], [0.618, 7.881, 10.083], [4.457, 6.346, 7.226], [9.352, 0.363, 12.629], [3.698, 6.596, 11.073], [7.862, 9.688, 6.326], [9.864, 2.401, 6.07], [0.52, 5.254, 9.703], [4.021, 10.445, 8.266], [7.293, 3.114, 5.658], [2.915, 6.08, 5.133], [0.748, 3.641, 9.68], [3.371, 5.82, 8.289], [4.822, 3.277, 6.577], [7.117, 3.914, 8.687], [9.882, 6.332, 11.731], [1.555, 5.878, 6.023], [6.365, 4.942, 11.534], [3.652, 4.265, 8.706], [3.831, 10.454, 5.146], [1.917, 5.953, 7.604], [3.85, 1.557, 8.356], [6.113, 4.17, 6.105], [4.825, 9.695, 13.991], [8.136, 7.226, 9.848], [10.124, 2.772, 10.399], [9.09, 9.0, 14.712], [1.891, 1.73, 5.999], [5.171, 9.845, 7.285], [2.056, 3.562, 10.725], [8.015, 0.734, 6.815], [0.844, 2.901, 6.503], [8.43, 7.013, 11.451], [9.223, 9.119, 5.648], [2.683, 10.059, 7.431], [0.941, 3.118, 8.117], [0.152, 9.239, 9.33], [7.751, 8.682, 9.204], [2.395, 0.167, 5.944], [2.161, 6.338, 11.62], [8.379, 8.45, 12.193], [8.362, 2.306, 6.636], [0.933, 10.472, 9.928], [4.749, 7.971, 5.227], [0.517, 7.113, 5.765], [4.431, 6.442, 5.612], [9.048, 9.608, 9.538], [0.293, 8.938, 7.764], [1.616, 1.669, 12.454], [5.069, 9.499, 5.686], [7.742, 9.305, 17.902], [6.525, 9.02, 20.779], [1.304, 1.956, 18.709], [3.862, 9.084, 23.074], [4.979, 7.336, 23.363], [6.344, 0.333, 24.835], [2.634, 2.862, 17.412], [3.86, 5.589, 23.075], [4.977, 0.335, 23.36], [1.811, 0.362, 17.447], [5.264, 8.96, 19.114], [7.643, 9.078, 24.464], [3.862, 2.087, 23.073], [4.762, 2.482, 15.438], [9.112, 5.582, 23.075], [6.388, 2.079, 22.877], [8.787, 0.329, 24.886], [2.373, 6.287, 20.664], [3.942, 7.075, 15.73], [2.394, 9.083, 24.468], [8.201, 5.62, 20.827], [3.538, 3.836, 24.887], [5.833, 3.68, 17.999], [6.032, 9.931, 15.081], [8.787, 3.827, 24.885], [4.977, 3.837, 23.361], [8.792, 7.33, 24.892], [7.639, 2.078, 24.461], [4.035, 0.194, 19.581], [6.7, 5.387, 19.534], [0.054, 7.307, 21.272], [2.391, 2.085, 24.463], [6.064, 9.454, 17.028], [1.095, 3.835, 24.837], [9.114, 9.078, 23.074], [0.838, 9.098, 20.774], [5.035, 7.463, 21.168], [10.231, 7.33, 23.366], [10.227, 3.83, 23.361], [1.142, 9.074, 22.884], [7.642, 5.579, 24.464], [7.629, 0.187, 20.496], [3.38, 1.269, 16.128], [3.543, 7.337, 24.894], [8.878, 1.6, 20.664], [7.898, 7.576, 20.492], [1.435, 3.98, 19.414], [4.981, 10.47, 21.259], [6.39, 9.076, 22.88], [6.35, 7.33, 24.837], [4.973, 3.909, 14.181], [10.047, 4.304, 21.186], [6.345, 3.833, 24.835], [2.391, 5.585, 24.467], [10.31, 0.282, 21.276], [1.138, 2.079, 22.879], [4.798, 4.065, 20.865], [2.406, 4.888, 17.599], [6.389, 5.58, 22.879], [9.851, 1.875, 19.021], [1.14, 5.579, 22.881], [5.458, 1.84, 19.658], [2.403, 1.188, 20.088], [3.538, 0.336, 24.885], [9.111, 2.078, 23.071], [3.217, 7.99, 17.485], [1.1, 7.33, 24.842], [1.096, 0.335, 24.836], [8.075, 6.329, 17.25], [3.89, 7.345, 19.497], [1.843, 8.164, 15.313], [10.228, 0.329, 23.362], [10.313, 6.278, 14.576], [4.082, 5.658, 18.39], [5.308, 5.445, 15.405], [1.448, 8.876, 17.574], [10.238, 8.106, 16.642], [0.036, 8.933, 19.015], [5.621, 7.557, 16.815], [0.158, 7.872, 14.889], [4.589, 0.399, 17.535], [3.572, 0.066, 14.589], [2.658, 9.016, 19.855], [9.605, 5.897, 19.429], [7.586, 3.335, 20.564], [2.685, 5.523, 15.785], [9.294, 2.744, 14.688], [8.907, 7.753, 18.287], [5.952, 3.511, 19.728], [0.435, 4.195, 16.291], [6.336, 5.71, 17.33], [1.392, 1.934, 15.186], [4.373, 8.13, 14.149], [0.809, 5.561, 20.271], [0.122, 1.104, 11.294], [6.291, 3.827, 12.695], [0.367, 3.267, 14.849], [0.873, 4.008, 13.288], [1.237, 6.291, 18.506], [0.346, 8.646, 13.195]]}, "structure_after_r2SCAN": {"cell_angstrom": [10.5, 10.5, 30.0], "elements": "Si O O Si O O Si O O O O O O O O O O O Si Si O Si O O O O Si Si O O Si O O Si Si O Si O Si Si O O O O Si Si O O O O O O O Si Si O O O Si Si Si O O Si O O O Si O O O Si O Hf Hf O Hf O O O Hf O O Hf O O O O O O Hf Hf Hf O O O O Hf O Hf Hf O O Hf Hf O O Hf O Hf Hf O Hf O Hf O Hf O O O O O Hf O O Hf O O O Hf O O O O O O O O O O O Hf O Hf O O O Sc O O O Tc O O O O O O O Sc Tc O Sc O O Tc Sc O Tc O O O", "tags": "1101100101110010011011110110010001000101000001111001001000110110100010101112221221122122211212112222111212211222211211112211221211212112212211121111111111111111111111111111", "positions_angstrom": [[5.163, 9.287, 10.875], [3.487, 6.776, 9.53], [6.627, 9.704, 5.25], [2.178, 2.922, 12.201], [7.256, 6.16, 12.118], [6.718, 4.893, 7.444], [4.509, 2.993, 8.157], [5.906, 2.867, 8.946], [7.6, 8.615, 7.541], [3.599, 3.111, 12.89], [4.793, 5.46, 11.461], [6.47, 9.023, 9.968], [5.556, 5.339, 5.106], [1.045, 4.351, 5.767], [4.162, 9.998, 9.812], [8.348, 3.036, 8.107], [1.243, 9.675, 5.381], [7.179, 4.679, 10.094], [0.75, 6.425, 10.81], [0.204, 8.68, 6.157], [4.346, 8.03, 11.483], [9.213, 9.39, 13.113], [5.615, 10.01, 12.27], [0.656, 7.831, 10.046], [4.457, 6.346, 7.226], [9.149, 0.374, 12.636], [3.693, 6.625, 11.107], [7.862, 9.688, 6.326], [9.864, 2.401, 6.07], [0.668, 5.177, 9.79], [4.021, 10.445, 8.266], [7.293, 3.114, 5.658], [2.915, 6.08, 5.133], [0.767, 3.561, 9.675], [3.371, 5.82, 8.289], [4.822, 3.277, 6.577], [7.117, 3.914, 8.687], [9.908, 6.322, 11.731], [1.555, 5.878, 6.023], [6.389, 4.96, 11.485], [3.652, 4.265, 8.706], [3.831, 10.454, 5.146], [1.917, 5.953, 7.604], [3.85, 1.557, 8.356], [6.113, 4.17, 6.105], [5.413, 9.525, 13.822], [8.228, 7.18, 9.834], [10.07, 2.785, 10.388], [9.3, 8.96, 14.7], [1.891, 1.73, 5.999], [5.171, 9.845, 7.285], [2.099, 3.244, 10.633], [8.015, 0.734, 6.815], [0.844, 2.901, 6.503], [8.454, 6.988, 11.446], [9.223, 9.119, 5.648], [2.683, 10.059, 7.431], [0.941, 3.118, 8.117], [0.177, 9.212, 9.337], [7.804, 8.612, 9.169], [2.395, 0.167, 5.944], [2.177, 6.357, 11.676], [8.323, 8.406, 12.217], [8.362, 2.306, 6.636], [0.901, 10.453, 10.012], [4.749, 7.971, 5.227], [0.517, 7.113, 5.765], [4.431, 6.442, 5.612], [9.067, 9.569, 9.568], [0.293, 8.938, 7.764], [1.331, 1.617, 12.604], [5.069, 9.499, 5.686], [8.447, 8.93, 18.03], [7.494, 8.702, 20.208], [2.214, 1.737, 18.521], [4.919, 8.694, 22.646], [6.036, 6.945, 22.934], [7.401, -0.058, 24.407], [3.383, 2.661, 17.113], [4.917, 5.199, 22.646], [6.034, -0.056, 22.932], [2.692, 0.149, 17.335], [6.019, 8.73, 18.668], [8.7, 8.688, 24.035], [4.919, 1.696, 22.644], [5.336, 2.387, 15.141], [10.169, 5.191, 22.646], [7.445, 1.688, 22.448], [9.844, -0.062, 24.457], [3.092, 6.24, 20.043], [4.846, 6.794, 15.506], [3.451, 8.692, 24.039], [9.037, 5.178, 20.589], [4.595, 3.446, 24.458], [6.435, 3.406, 17.637], [6.676, 9.759, 14.84], [9.844, 3.437, 24.456], [6.033, 3.447, 22.932], [9.848, 6.94, 24.463], [8.696, 1.687, 24.033], [4.944, -0.017, 19.27], [7.599, 4.941, 19.144], [0.877, 6.848, 20.839], [3.448, 1.694, 24.034], [6.953, 9.245, 16.788], [2.152, 3.445, 24.408], [10.17, 8.688, 22.646], [1.784, 8.712, 20.389], [5.96, 7.109, 20.658], [11.288, 6.94, 22.938], [11.284, 3.439, 22.933], [2.199, 8.683, 22.455], [8.699, 5.189, 24.035], [8.719, -0.239, 20.386], [4.156, 1.061, 15.924], [4.6, 6.947, 24.465], [9.77, 1.297, 20.42], [8.749, 7.1, 20.198], [2.452, 3.82, 19.114], [6.032, 10.161, 20.83], [7.447, 8.686, 22.451], [7.407, 6.94, 24.408], [5.081, 3.864, 13.993], [11.038, 4.049, 20.74], [7.402, 3.443, 24.406], [3.448, 5.195, 24.038], [11.389, -0.053, 20.827], [2.195, 1.688, 22.45], [5.669, 3.499, 20.471], [3.135, 4.629, 17.055], [7.446, 5.19, 22.45], [10.765, 1.678, 18.791], [2.196, 5.188, 22.452], [6.859, 1.42, 19.186], [3.533, 1.216, 19.81], [4.594, -0.054, 24.457], [10.168, 1.687, 22.642], [3.828, 7.727, 17.065], [2.157, 6.939, 24.413], [2.153, -0.056, 24.408], [8.898, 6.064, 16.9], [4.733, 7.136, 19.088], [2.218, 8.364, 14.872], [11.284, -0.061, 22.933], [10.839, 6.346, 14.316], [4.803, 5.496, 17.82], [6.156, 5.245, 15.138], [2.136, 8.741, 17.036], [10.752, 8.111, 16.363], [0.96, 8.484, 18.658], [6.476, 7.359, 16.567], [0.543, 7.968, 14.572], [5.498, 0.22, 17.232], [4.137, -0.183, 14.445], [3.611, 8.893, 19.614], [10.337, 5.504, 19.02], [8.556, 3.06, 20.259], [3.625, 5.12, 15.181], [9.876, 2.291, 14.809], [9.714, 7.384, 18.042], [6.862, 3.152, 19.296], [1.195, 3.923, 16.017], [7.159, 5.385, 16.916], [2.071, 1.611, 15.111], [5.056, 7.936, 13.987], [1.561, 5.309, 19.684], [-0.104, 1.078, 11.26], [6.368, 3.735, 12.514], [0.94, 2.84, 14.674], [1.201, 3.945, 13.258], [1.827, 5.924, 17.927], [0.306, 8.749, 12.934]]}, "run_times": ["melt and quench of 2 cells with the learned potential PET-MAD, 64 runs (172 atoms): 2,296 to 7,483 s each on 4 vCPUs (AMD EPYC, Intel Xeon).", "r²SCAN relaxation, 128 runs (172 atoms): 174 to 1,281 s each on 16 vCPUs (AMD EPYC, Intel Xeon).", "HSE06 single point, 4 runs (172 atoms): 741 to 2,002 s each on 16 vCPUs (AMD EPYC, Intel Xeon)."]}